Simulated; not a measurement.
{"formula": "Na3CeSb2Te6", "space_group": "C2/m", "property": "orbital make-up of the electronic states", "method": {"name": "r²SCAN+rVV10, with Löwdin's projections of the states", "program": "our DFT code", "known_error": "In our tests on 61 crystals, our DFT code and VASP agreed within 0.05 eV on a centre and 1 point on a share nine times in ten, but another choice of orbitals often changes a share by 10 to 60% of itself, and typically moves a centre by 0.1 eV, or by 0.3 for an early metal's d and 0.7 for a metal's p."}, "notes": ["Our DFT code projects the states on free atoms' orbitals, made orthogonal by Löwdin's method, and our own script averages over energy, so counts and shares are approximate.", "A shell's centre is the mean energy of the middle 80% of its filled states, over all its element's atoms, and its marks are the means around their 10% and 90% points. Its count includes its share of the bonds, so a formally empty shell has one too.", "Energies are from the valence-band top, and states are counted down to −12 eV, or −17 for Ce 5d, Sb 5s, Sb 5p, Te 5s and Te 5p. A shell may have gaps between its marks, so its centre is a mean and needn't be a level. Weight in a distant band can pull a mark far out, and the centre too.", "The shares of the highest filled and the lowest empty state are means over any states that are degenerate with them. Those within 0.3 eV can differ, since a flatter band nearby can outweigh that state.", "The rest of the states lies in shells that aren't named, such as most elements' outer s, or in no orbital, as between the atoms. Most metals' empty p shells aren't projected on, so their neighbours' counts and shares take in part of that weight.", "The d shell of Ce is wide enough to take in part of the neighbours' states, so its weight in the filled states can be too high.", "These states are calculated without spin–orbit coupling, which would split Ce 4f, Sb 5p and Te 5p.", "The remaining notes are on the crystal's structure and ground state.", "r²SCAN leaves the 4f electron of trivalent Ce at the Fermi level, which can make an insulator a metal. A partly filled 4f shell has several states in r²SCAN, and a calculation can end in one that is up to 0.1 eV per atom above the lowest.", "With spin–orbit coupling a gap in r²SCAN+rVV10 is usually too narrow, so it needn't be nearer the real one than the gap without.", "r²SCAN+rVV10 can choose the wrong magnetic order, or give one to a crystal that really has none."], "caution": "The crystal's structure or ground state is in some doubt; see the notes after the results.", "structure": {"cell": {"a": 7.722, "b": 13.386, "c": 7.858, "beta": 109.14}, "sites": [["Na", "2a", 0, 0, 0], ["Na", "4g", 0, 0.3338, 0], ["Ce", "2d", 0, 0.5, 0.5], ["Sb", "4h", 0, 0.1674, 0.5], ["Te", "4i", 0.2353, 0, 0.7379], ["Te", "8j", 0.2509, 0.3274, 0.7364]], "relaxed_in": "r²SCAN+rVV10", "starting_structure": "a calculated one from the Alexandria database"}, "values": {"filled_shells": {"Ce 5d": {"electrons_per_atom": 1.8, "centre_eV": null, "lower_mark_eV": null, "upper_mark_eV": -1.1}, "Ce 4f": {"electrons_per_atom": 1.2, "centre_eV": -0.13, "lower_mark_eV": -1.5, "upper_mark_eV": 0.0}, "Sb 5s": {"electrons_per_atom": 2.0, "centre_eV": -8.85, "lower_mark_eV": -12.2, "upper_mark_eV": -1.4}, "Sb 5p": {"electrons_per_atom": 2.6, "centre_eV": null, "lower_mark_eV": null, "upper_mark_eV": -2.6}, "Te 5s": {"electrons_per_atom": 1.8, "centre_eV": -10.91, "lower_mark_eV": -12.0, "upper_mark_eV": -8.5}, "Te 5p": {"electrons_per_atom": 4.7, "centre_eV": -2.32, "lower_mark_eV": -4.3, "upper_mark_eV": -1.1}}, "shares_within_0.3_eV_of_the_valence_band_top_percent": {"Ce 4f": 100}, "shares_within_0.3_eV_of_the_conduction_band_bottom_percent": {"Ce 4f": 72, "Sb 5p": 13, "Te 5p": 8, "Ce 5d": 2, "Te 5s": 1, "the rest": 5}, "shares_of_the_highest_filled_state_percent": {"Ce 4f": 100}, "shares_of_the_lowest_empty_state_percent": {"Ce 4f": 63, "Sb 5p": 20, "Te 5p": 5, "Te 5s": 1, "Ce 5d": 1, "the rest": 9}}, "ground_state": {"method": "r²SCAN+rVV10", "program": "our DFT code", "energy_above_hull_meV_per_atom": 8, "magnetic_order": "antiferromagnetic", "kind_of_order_is_decided_in_this_method": false}, "notes_on_the_results": {"notes": ["Part of Ce 5d lies far down, among the s bands, which pull its lower mark down to −9.9 eV, and can pull its centre too, which comes out at −3.05 eV, so neither is given as a value.", "Part of Sb 5p lies far down, among the s bands, which pull its lower mark down to −9.2 eV, and can pull its centre too, which comes out at −4.15 eV, so neither is given as a value.", "The remaining notes are on the crystal's structure and ground state.", "The magnetic order is undecided, since the states that were compared may fill their orbitals differently.", "The ground state's band edges weren't searched for again with spin–orbit coupling, so its gap with that may be too wide.", "Beside the open 4f shell of trivalent Ce, the gap in r²SCAN+rVV10 usually opens at the 4f levels, and one of this size was typically a third of HSE06's in our tests."]}, "run_times": {"this_property": ["Our DFT code, r²SCAN+rVV10 single point with density of states (24 atoms, 48 k-points, 320-point k-mesh for the density of states, spin-polarised): 16 min on 16 vCPUs (Intel Xeon)."]}}